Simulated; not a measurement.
{"formula": "Zn3P2S8", "space_group": "P-4n2", "property": "relaxed structure and ground state", "method": {"name": "r²SCAN-L", "program": "VASP 6.6.1", "in_general": "The crystal is relaxed with density functional theory in VASP, a plane-wave PAW code, using r²SCAN-L, a meta-GGA functional that takes the density's Laplacian in place of the orbitals' kinetic energy, with spin. DFT starts from a learned potential's guess (PET-MAD or PET-OMat) where that lies near the starting structure, and from the starting structure too where the guess goes far. A few collinear magnetic orders are tried wherever a moment survives, and the relaxation keeps the starting symmetry unless such an order lowers it. All this is at 0 K, for perfectly ordered crystals, without zero-point energy, spin–orbit coupling, a Hubbard U or long-range dispersion forces. VASP gives the energies, forces and stresses, and our own optimiser moves the atoms and the cell, with the stress corrected for the finite cutoff. With moments it converges badly in VASP at these settings. In our tests on 16 small magnets a tenth of its runs failed, and only four crystals had a result after four or more hours on 16 CPUs. Four elements that it doesn't take here converged in it to energies that seem too low by over 0.1 eV per atom, and a compound could do the same.", "caveats": ["In our tests this functional took one or more elements, which it isn't run on, to energies that seem too low by over 0.1 eV per atom. A compound could do the same."]}, "values": {"volume_Å3_per_atom": 21.44, "density_g_per_cm3": 3.07, "formation_energy_eV_per_atom": -0.543, "band_gap_eV": 2.51, "least_direct_gap_eV": 2.51, "magnetic_order": "none"}, "structure": {"cell": {"a": 7.826, "c": 9.103}, "sites": [["Zn", "2a", 0, 0, 0], ["Zn", "4h", 0, 0.5, 0.0165], ["P", "4f", 0.2429, 0.2571, 0.25], ["S", "8i", 0.0217, 0.7482, 0.8614], ["S", "8i", 0.0316, 0.2359, 0.375]], "relaxed_in": "r²SCAN-L", "starting_structure": "a measured one from the Crystallography Open Database", "before_relaxation": {"space_group": "P-4n2", "cell": {"a": 7.823, "c": 9.053}, "sites": [["Zn", "2a", 0, 0, 0], ["Zn", "4h", 0, 0.5, 0.0191], ["P", "4f", 0.2446, 0.2554, 0.25], ["S", "8i", 0.0216, 0.747, 0.8615], ["S", "8i", 0.0325, 0.234, 0.374]]}}, "measured": ["Measured at an unlisted temperature: a = 7.823 Å and c = 9.053 Å (Jörgens et al., Zeitschrift für anorganische und allgemeine Chemie 628, 1765, 2002; COD 1531661). The relaxed volume is 0.6% larger. In the measured cell, the relaxed fractional coordinates put every atom within 0.03 Å of its measured place."], "notes_on_the_results": {"notes": ["Relaxed Zn₃P₂S₈: space group P-4n2, 26 atoms in the primitive cell, 21.44 Å³ per atom, 3.07 g/cm³", "Neighbours: Zn1 has 4 S at 2.35 Å [ZnS₄ tetrahedron, angles 107 to 115°]. Zn2 has 4 S (2 at 2.30 and 2 at 2.41 Å) [ZnS₄ tetrahedron, angles 103 to 129°]. P has 4 S (2 at 2.01 and 2 at 2.10 Å). S1 has 1 P at 2.10 Å and 2 Zn at 2.35 and 2.41 Å. S2 has 1 P at 2.01 Å and 1 Zn at 2.30 Å (P–S–Zn 105°). The shortest Zn–Zn distance is 3.92 Å.", "Formation energy: −0.543 eV per atom, from hcp Zn (space group P6_3/mmc), black P (space group Cmce; measured enthalpies usually start from red P or else from white P, which lies higher) and orthorhombic S₈ (space group Fddd).", "Magnetism: no moments survive from a start with parallel spins.", "Band gap (r²SCAN-L): 2.51 eV, direct, at Γ."]}, "run_times": {"this_calculation": ["The learned potential PET-MAD, first guess at the structure, which DFT may not use (26 atoms): 10 s on 4 vCPUs (AMD EPYC).", "VASP, r²SCAN-L single point (26 atoms, 8 k-points, spin-polarised, light settings): 14 min on 4 vCPUs (AMD EPYC).", "VASP, r²SCAN-L single point (26 atoms, 36 k-points): 4.4 min on 16 vCPUs (AMD EPYC).", "The learned potential PET-OMat, finite-difference Hessian to precondition DFT's relaxation (26 atoms): 11 s on 4 vCPUs (AMD EPYC).", "VASP, r²SCAN-L relaxation (26 atoms, 8 k-points, 3 steps): 5.7 min on 16 vCPUs (AMD EPYC).", "VASP, r²SCAN-L single point with band energies (26 atoms, 3×3×3 k-mesh, bands at 32 k-points): 7.5 min on 16 vCPUs (AMD EPYC).", "Together these used 5.7 vCPU-hours."]}}